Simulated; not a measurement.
{"molecule": "SiMe3(NHSiMe3)", "what": "How hexamethyldisilazane (HMDS) ionises, takes up an electron and breaks into ions, in the gas", "formula": "C6H19NSi2", "ligands": {"Me": "methyl", "NHSiMe3": "trimethylsilylamido"}, "about": "Each species is calculated as one molecule in vacuum, in its lowest form found. Molecules are chosen to fill series, and some have never been made.", "series": ["The ions of SiMe3X, in the gas", "The ions of SiMeₙ(NHSiMe3), in the gas", "Ions by the loss of Me from SiMe3X, in the gas", "Ions by the loss of Me from SiMeₙ(NHSiMe3), in the gas", "Ions by the loss of X from SiMe3X, in the gas", "Ions by the loss of NHSiMe3 from SiMeₙ(NHSiMe3), in the gas"], "method": {"program": "PySCF 2.15.1, with density fitting. Our own code converges most of its orbitals, by direct minimisation, moves the atoms, and does some of its sums in a faster order.", "structures": "Relaxed in ωB97X-D3(BJ) and def2-TZVP (def2-SVP on C and H past 12 atoms), with core potentials beyond Kr, and with diffuse s and p functions for an anion. Differences of its forces gave the harmonic vibrations. Hirshfeld's charges and spins rest on spherical, spin-restricted Hartree–Fock atoms in their ground configurations, with fractional fillings.", "search": "A neutral's shapes, conformers and spins were searched with the learned potential OrbMol-v2, and then with DFT. Each ion was relaxed in its likely spins, first in def2-SVP, from the neutral's structure, from forms that the potential proposed and, with up to 8 atoms, from stretched and bent ones. It's the lowest form that any start reached, even if its bonds changed. Other isomers weren't searched for, and may lie lower.", "energies": "Differences of single points on those structures, with all electrons and scalar relativity (X2C), in x2c-TZVPPall with diffuse s, p and d functions (on H, x2c-TZVPall with a diffuse s). Each electronic state is the lowest found in ωB97X-D3(BJ), and the other methods start from it. Open shells are unrestricted, and so is a singlet where that was found to lower it. The main method is ωB97M-V, whose VV10 term is added after convergence, and B2GP-PLYP is a double hybrid. Each species has the spin that is lowest in ωB97M-V, unless all three other functionals put another lower. PBE0, and r²SCAN more so, tend to spread a hole or an extra electron too widely, which makes such ions too stable. An anion counts only if it holds its electron, in ωB97M-V and at its own structure, since the energy of one that doesn't depends on the basis.", "CCSD(T)": "On BHandHLYP's determinant of the same state, in x2c-QZVPPall with diffuse s to f functions (on H, x2c-TZVPPall with diffuse s and p). The empty orbitals are cut to the natural ones with fillings over about 10⁻⁴, and MP2 adds the rest. The valence is correlated, with the outer core of groups 1 to 12 and the filled d shell of groups 13 and 14. It isn't extrapolated to a complete basis.", "shared_terms": "Every method's value includes the same spin–orbit shift, from two-component X2C with Boettger's screening, in a split-valence basis, with 30% exact and 70% non-collinear Slater exchange, whose spin part is scaled where a transition metal's spin would otherwise change. In tests that scaling itself lowered a state by up to 0.14 eV (2% of an ionisation energy), and which states had it isn't recorded. The shift can also miss much of a degenerate level's lowering, which matters most in small radicals of heavy metals. Adiabatic values and thresholds are for 0 K, with the same unscaled zero-point energies. Vertical ones have none. An affinity is positive where the anion lies below the neutral.", "neutrals_whose_search_was_refined_in_PBE0-D3(BJ)_in_dft": ["SiMe3(NHSiMe3)", "SiMe2(NHSiMe3)", "CH3", "SiMe3", "NHSiMe3"]}, "checks_against_measurements": ["On 58 measured vertical ionisation energies of main-group molecules (all closed-shell, and mostly halides, hydrides and organics), ωB97M-V is off by a mean of 0.14 eV (1.3%), which passes the limit of 3% that was set beforehand, as do its trends. It had no case like this one, so this counts as unchecked.", "On 34 measured adiabatic ionisation energies of main-group molecules (mostly small hydrides, halides and alkyls, and none of Ga, In, Sn or Zn), ωB97M-V is off by a mean of 0.16 eV (1.6%), which passes the limit of 3% that was set beforehand, as do its trends. It had no case like this one, so this counts as unchecked.", "On 16 measured thresholds of dissociative ionisation (of halomethanes, three hydrides and three carbonyls), ωB97M-V is off by a mean of 0.25 eV (2.1%), which passes the limit of 3% that was set beforehand, as do its trends. It had no case like this one, so this counts as unchecked.", "Vertical affinities and the other thresholds have no check of their own."], "check_of_the_search": "120 of these molecules, of up to 25 atoms, were drawn at random and calculated again from other starts, with twice the search. Of 63 main-group ones, 59 kept their ionisation energies and adiabatic affinity within 0.05 eV (about 0.5% of an ionisation energy), and in 1 a value changed by over 0.2 eV or only one search found the ion. Of 57 with a transition metal, 54 kept their ionisation energies and adiabatic affinity within 0.05 eV (about 0.5% of an ionisation energy), and in none a value changed by over 0.2 eV or only one search found the ion.", "check_in_a_second_code": "Psi4 1.11 repeated ωB97M-V's single points for 56 small molecules drawn at random, from its own first guess and with no search for the electronic state. Of 99 adiabatic ionisation energies and affinities, 88 agree within 0.02 eV (about 0.2% of an ionisation energy, or 1% of an affinity), and 9 differ by over 0.1 eV. In 8 of those Psi4's total energies are the higher, as they would be if it stopped in a higher state. The median difference is 0.3 meV. ", "ionisation": {"vertical_ionisation_energy": {"eV": {"ωB97M-V": 8.75, "PBE0-D3(BJ)": 8.4, "r²SCAN-D4": 8.22, "B2GP-PLYP-D3(BJ)": 8.77, "CCSD(T)": 8.86}, "agreement": "They agree on its sign, and span 0.64 eV (7% of ωB97M-V's).", "of_which_eV": {"spin–orbit": 0.0}}, "adiabatic_ionisation_energy": {"eV": {"ωB97M-V": 8.27, "PBE0-D3(BJ)": 8.04, "r²SCAN-D4": 7.94, "B2GP-PLYP-D3(BJ)": 8.28, "CCSD(T)": 8.39}, "agreement": "They agree on its sign, and span 0.45 eV (5% of ωB97M-V's).", "of_which_eV": {"zero-point": -0.02, "spin–orbit": 0.0}}, "the_ion's_relaxation_from_the_neutral's_structure_in_ωB97M-V_eV": -0.46, "the_orbital_that_is_emptied_in_ωB97M-V": {"percent_on": {"N 2p": 64, "C 2p": 27}, "rms_radius_Å": 1.9, "without_that_electron_it_is_a": "doublet"}}, "attachment": {"notes": ["At the neutral's structure, SiMe3(NHSiMe3)⁻ isn't bound in these calculations, so no vertical affinity is given.", "No form of SiMe3(NHSiMe3)⁻ was found that holds its electron and lies less than 1 eV above SiMe3(NHSiMe3), in ωB97X-D3(BJ) and without zero-point energy."]}, "breaking": {"a_threshold_is": "The least energy that an electron has to bring, for two parts at rest in their lowest forms. An ion can appear later than that, since no barrier or rate of breaking is calculated, and attachment happens only at the molecule's resonances, which aren't calculated either. A negative threshold means that the step gives out energy. To break a bond into neutrals or an ion pair, an electron usually has to excite the molecule first, which can take several eV more than the energy given. Only the breaks that are listed were calculated, and another, such as one within a ligand or the loss of H2 or HX, may need less.", "breaks": [{"parts": [{"species": "SiMe2(NHSiMe3)", "name": "dimethyl(trimethylsilylamido)silicon", "spins": {"SiMe2(NHSiMe3)": "doublet", "SiMe2(NHSiMe3)⁺": "singlet", "SiMe2(NHSiMe3)⁻": "singlet"}, "in_ωB97M-V_eV": {"adiabatic ionisation energy": 5.29, "adiabatic electron affinity": 1.09}}, {"species": "CH3", "name": "methyl radical", "spins": {"CH3": "doublet", "CH3⁺": "singlet", "CH3⁻": "singlet"}, "in_ωB97M-V_eV": {"adiabatic ionisation energy": 9.74, "adiabatic electron affinity": 0.05}}], "thresholds": [{"bond dissociation energy at 0 K": "SiMe3(NHSiMe3) → SiMe2(NHSiMe3) + CH3", "eV": {"ωB97M-V": 4.02, "PBE0-D3(BJ)": 3.77, "r²SCAN-D4": 3.6, "B2GP-PLYP-D3(BJ)": 3.84, "CCSD(T)": 3.93}, "agreement": "They agree on its sign, and span 0.42 eV (10% of ωB97M-V's).", "of_which_eV": {"zero-point": -0.21, "spin–orbit": 0.0}}, {"dissociative ionisation": "e⁻ + SiMe3(NHSiMe3) → SiMe2(NHSiMe3)⁺ + CH3 + 2 e⁻", "eV": {"ωB97M-V": 9.3, "PBE0-D3(BJ)": 9.23, "r²SCAN-D4": 9.11, "B2GP-PLYP-D3(BJ)": 9.21, "CCSD(T)": 9.39}, "agreement": "They agree on its sign, and span 0.28 eV (3% of ωB97M-V's).", "of_which_eV": {"zero-point": -0.17, "spin–orbit": 0.0}, "dissociation_energy_of_SiMe3(NHSiMe3)⁺_into_these_in_ωB97M-V_eV": 1.03}, {"dissociative ionisation": "e⁻ + SiMe3(NHSiMe3) → SiMe2(NHSiMe3) + CH3⁺ + 2 e⁻", "eV": {"ωB97M-V": 13.75, "PBE0-D3(BJ)": 13.77, "r²SCAN-D4": 13.75, "B2GP-PLYP-D3(BJ)": 13.61, "CCSD(T)": 13.74}, "agreement": "They agree on its sign, and span 0.16 eV (1% of ωB97M-V's).", "of_which_eV": {"zero-point": -0.17, "spin–orbit": 0.0}, "dissociation_energy_of_SiMe3(NHSiMe3)⁺_into_these_in_ωB97M-V_eV": 5.48}, {"dissociative attachment": "e⁻ + SiMe3(NHSiMe3) → SiMe2(NHSiMe3)⁻ + CH3", "eV": {"ωB97M-V": 2.93, "PBE0-D3(BJ)": 2.9, "r²SCAN-D4": 2.76, "B2GP-PLYP-D3(BJ)": 2.91, "CCSD(T)": 2.84}, "agreement": "They agree on its sign, and span 0.17 eV (6% of ωB97M-V's).", "of_which_eV": {"zero-point": -0.29, "spin–orbit": 0.0}}, {"dissociative attachment": "e⁻ + SiMe3(NHSiMe3) → SiMe2(NHSiMe3) + CH3⁻", "eV": {"ωB97M-V": 3.96, "PBE0-D3(BJ)": 3.85, "r²SCAN-D4": 3.73, "B2GP-PLYP-D3(BJ)": 3.89, "CCSD(T)": 3.88}, "agreement": "They agree on its sign, and span 0.23 eV (6% of ωB97M-V's).", "of_which_eV": {"zero-point": -0.24, "spin–orbit": 0.0}}, {"ion pair": "e⁻ + SiMe3(NHSiMe3) → SiMe2(NHSiMe3)⁺ + CH3⁻ + e⁻", "eV": {"ωB97M-V": 9.25, "PBE0-D3(BJ)": 9.3, "r²SCAN-D4": 9.24, "B2GP-PLYP-D3(BJ)": 9.26, "CCSD(T)": 9.33}, "agreement": "They agree on its sign, and span 0.09 eV (1% of ωB97M-V's).", "of_which_eV": {"zero-point": -0.2, "spin–orbit": 0.0}}]}, {"parts": [{"species": "SiMe3", "name": "trimethylsilyl radical", "spins": {"SiMe3": "doublet", "SiMe3⁺": "singlet", "SiMe3⁻": "singlet"}, "in_ωB97M-V_eV": {"adiabatic ionisation energy": 6.05, "adiabatic electron affinity": 0.92}}, {"species": "NHSiMe3", "name": "trimethylsilylaminyl radical", "spins": {"NHSiMe3": "doublet", "NHSiMe3⁺": "singlet", "NHSiMe3⁻": "singlet"}, "in_ωB97M-V_eV": {"adiabatic ionisation energy, to NHSiMe3⁺ (rearranged)": 5.59, "adiabatic electron affinity": 1.79}, "notes": ["NHSiMe3⁺ has 1 stretched or broken Si–C bond (2.80 Å) and 1 new C–N contact at a bonding distance (1.47 Å).", "In the search's def2-SVP, the lowest form with the neutral's bonds is a triplet 3.4 eV higher, which may not be a minimum."]}], "thresholds": [{"bond dissociation energy at 0 K": "SiMe3(NHSiMe3) → SiMe3 + NHSiMe3", "eV": {"ωB97M-V": 5.03, "PBE0-D3(BJ)": 4.75, "r²SCAN-D4": 4.62, "B2GP-PLYP-D3(BJ)": 4.96, "CCSD(T)": 5.01}, "agreement": "They agree on its sign, and span 0.41 eV (8% of ωB97M-V's).", "of_which_eV": {"zero-point": -0.16, "spin–orbit": 0.0}}, {"dissociative ionisation": "e⁻ + SiMe3(NHSiMe3) → SiMe3⁺ + NHSiMe3 + 2 e⁻", "eV": {"ωB97M-V": 11.08, "PBE0-D3(BJ)": 10.99, "r²SCAN-D4": 10.92, "B2GP-PLYP-D3(BJ)": 11.12, "CCSD(T)": 11.27}, "agreement": "They agree on its sign, and span 0.35 eV (3% of ωB97M-V's).", "of_which_eV": {"zero-point": -0.18, "spin–orbit": 0.0}, "dissociation_energy_of_SiMe3(NHSiMe3)⁺_into_these_in_ωB97M-V_eV": 2.81}, {"dissociative ionisation": "e⁻ + SiMe3(NHSiMe3) → SiMe3 + NHSiMe3⁺ (rearranged) + 2 e⁻", "eV": {"ωB97M-V": 10.63, "PBE0-D3(BJ)": 10.38, "r²SCAN-D4": 10.4, "B2GP-PLYP-D3(BJ)": 10.54, "CCSD(T)": 10.69}, "agreement": "They agree on its sign, and span 0.31 eV (3% of ωB97M-V's).", "of_which_eV": {"zero-point": 0.02, "spin–orbit": 0.0}, "dissociation_energy_of_SiMe3(NHSiMe3)⁺_into_these_in_ωB97M-V_eV": 2.36}, {"dissociative attachment": "e⁻ + SiMe3(NHSiMe3) → SiMe3⁻ + NHSiMe3", "eV": {"ωB97M-V": 4.11, "PBE0-D3(BJ)": 4.04, "r²SCAN-D4": 3.94, "B2GP-PLYP-D3(BJ)": 4.19, "CCSD(T)": 4.1}, "agreement": "They agree on its sign, and span 0.25 eV (6% of ωB97M-V's).", "of_which_eV": {"zero-point": -0.22, "spin–orbit": 0.0}}, {"dissociative attachment": "e⁻ + SiMe3(NHSiMe3) → SiMe3 + NHSiMe3⁻", "eV": {"ωB97M-V": 3.25, "PBE0-D3(BJ)": 3.11, "r²SCAN-D4": 2.98, "B2GP-PLYP-D3(BJ)": 3.18, "CCSD(T)": 3.12}, "agreement": "They agree on its sign, and span 0.27 eV (8% of ωB97M-V's).", "of_which_eV": {"zero-point": -0.19, "spin–orbit": 0.0}}, {"ion pair": "e⁻ + SiMe3(NHSiMe3) → SiMe3⁺ + NHSiMe3⁻ + e⁻", "eV": {"ωB97M-V": 9.29, "PBE0-D3(BJ)": 9.35, "r²SCAN-D4": 9.27, "B2GP-PLYP-D3(BJ)": 9.34, "CCSD(T)": 9.38}, "agreement": "They agree on its sign, and span 0.11 eV (1% of ωB97M-V's).", "of_which_eV": {"zero-point": -0.21, "spin–orbit": 0.0}}]}], "notes": ["In ωB97M-V the lowest dissociative ionisation here is e⁻ + SiMe3(NHSiMe3) → SiMe2(NHSiMe3)⁺ + CH3 + 2 e⁻, at 9.30 eV. It's the lowest in the other methods too.", "In ωB97M-V the lowest dissociative attachment here is e⁻ + SiMe3(NHSiMe3) → SiMe2(NHSiMe3)⁻ + CH3, at 2.93 eV. It's the lowest in the other methods too."]}, "structures": [{"species": "SiMe3(NHSiMe3)", "spin": "singlet", "in_ωB97X-D3(BJ)": {"parts": [{"part": "Si", "count": 1, "Hirshfeld_charge_e": 0.42}, {"part": "Me", "count": 3, "distances_Å": {"Si–C": 1.873}, "Hirshfeld_charge_e": -0.1}, {"part": "NHSiMe3", "count": 1, "distances_Å": {"Si–N": 1.732}, "Hirshfeld_charge_e": -0.14}], "angles_degrees": {"C–Si–C": [108, 109, 110], "C–Si–N": [108, 110, 112]}, "zero_point_energy_eV": 6.524, "atoms_Å": "Si 0.000 0.000 0.000; C 0.720 0.285 -1.706; H 1.154 -0.643 -2.114; H 1.516 1.046 -1.680; H -0.055 0.635 -2.406; C 1.370 -0.598 1.127; H 0.984 -0.828 2.133; H 1.832 -1.513 0.721; H 2.168 0.153 1.235; C -1.347 -1.294 -0.117; H -1.767 -1.525 0.875; H -0.955 -2.231 -0.546; H -2.171 -0.954 -0.765; C 1.617 3.253 0.444; Si 0.065 2.805 1.392; C -1.143 4.235 1.356; C 0.540 2.453 3.170; N -0.704 1.442 0.650; H 1.380 3.518 -0.599; H 2.339 2.421 0.425; H 2.119 4.115 0.911; H -0.709 5.127 1.836; H -2.070 3.986 1.899; H -1.414 4.503 0.323; H -0.346 2.190 3.769; H 1.017 3.332 3.635; H 1.249 1.613 3.233; H -1.710 1.501 0.580"}}, {"species": "SiMe3(NHSiMe3)⁺", "spin": "doublet", "⟨S²⟩_in_ωB97M-V": 0.75, "starts_relaxed": {"by the learned potential": 28, "by DFT": 3}, "in_ωB97X-D3(BJ)": {"parts": [{"part": "Si", "count": 1, "Hirshfeld_charge_e": 0.47, "Hirshfeld_spin": 0.04}, {"part": "Me", "count": 1, "distances_Å": {"Si–C": 1.859}, "Hirshfeld_charge_e": 0.01, "Hirshfeld_spin": 0.06}, {"part": "Me", "count": 2, "distances_Å": {"Si–C": 1.852}, "Hirshfeld_charge_e": 0.0, "Hirshfeld_spin": 0.02}, {"part": "NHSiMe3", "count": 1, "distances_Å": {"Si–N": 1.838}, "Hirshfeld_charge_e": 0.54, "Hirshfeld_spin": 0.88}], "angles_degrees": {"C–Si–C": [114], "C–Si–N": [102, 105, 106]}, "zero_point_energy_eV": 6.508, "atoms_Å": "Si 0.000 0.000 0.000; C 0.962 0.411 -1.537; H 1.261 -0.545 -2.001; H 1.875 0.982 -1.319; H 0.357 0.963 -2.272; C 1.023 -0.729 1.361; H 0.431 -0.884 2.276; H 1.377 -1.718 1.026; H 1.910 -0.128 1.606; C -1.568 -0.925 -0.330; H -2.172 -1.052 0.581; H -1.322 -1.933 -0.704; H -2.184 -0.433 -1.100; C -0.572 4.527 1.187; Si 0.354 2.963 1.530; C 0.179 2.362 3.281; C 2.098 2.977 0.907; N -0.532 1.659 0.587; H -1.621 4.468 1.515; H -0.549 4.795 0.119; H -0.102 5.355 1.743; H 0.627 3.129 3.936; H 0.711 1.416 3.454; H -0.874 2.243 3.579; H 2.614 2.016 1.040; H 2.657 3.734 1.481; H 2.148 3.267 -0.154; H -1.498 1.900 0.347"}}], "run_times": ["ωB97X-D3(BJ) relaxations of a neutral species, with its vibrations, and its single points in four functionals and with spin–orbit coupling, and its ions at that structure, its Hartree–Fock orbitals and its dipole in small fields, in PySCF, 2 runs (24 to 28 atoms): 1,866 to 1,912 s each on 8 vCPUs (AMD EPYC).", "CCSD(T) in a quadruple-zeta basis, in PySCF, 7 runs (24 to 28 atoms): 748 to 9,292 s each on 32 vCPUs (AMD EPYC, Intel Xeon).", "CCSD(T) in a quadruple-zeta basis, in PySCF, with no result as it ran out of memory, 2 runs: 3,923 to 10,179 s each on 32 vCPUs (AMD EPYC).", "CCSD(T) in a quadruple-zeta basis, in PySCF, 2 runs (28 atoms): 15,475 to 16,673 s each on 60 vCPUs (AMD EPYC, Intel Xeon).", "search over the ions' shapes, conformers and spins, with the learned potential OrbMol-v2, 5 runs (4 to 28 atoms): 24 to 170 s each on 4 vCPUs (AMD EPYC).", "ωB97X-D3(BJ) relaxations of a cation, with its vibrations, and its single points in four functionals and with spin–orbit coupling, in PySCF, 2 runs (24 to 28 atoms): 952 to 3,988 s each on 8 vCPUs (AMD EPYC).", "CCSD(T) in a quadruple-zeta basis, in PySCF, with no result as it stopped with an error: 3,258 s on 32 vCPUs (AMD EPYC).", "ωB97X-D3(BJ) relaxations of an anion, in PySCF (28 atoms): 384 s on 8 vCPUs (AMD EPYC).", "ωB97X-D3(BJ) relaxations of an anion, with its vibrations, and its single points in four functionals and with spin–orbit coupling, in PySCF (24 atoms): 1,340 s on 8 vCPUs (AMD EPYC).", "ωB97X-D3(BJ) relaxations of a neutral species, with its vibrations, and its single points in four functionals and with spin–orbit coupling, and its ions at that structure, its Hartree–Fock orbitals and its dipole in small fields, in PySCF, 3 runs (4 to 15 atoms): 35 to 1,068 s each on 4 vCPUs (AMD EPYC).", "CCSD(T) in a quadruple-zeta basis, in PySCF, 3 runs (4 atoms): 9 to 14 s each on 4 vCPUs (AMD EPYC).", "ωB97X-D3(BJ) relaxations of a cation, with its vibrations, and its single points in four functionals and with spin–orbit coupling, in PySCF, 3 runs (4 to 15 atoms): 17 to 525 s each on 4 vCPUs (AMD EPYC).", "ωB97X-D3(BJ) relaxations of an anion, with its vibrations, and its single points in four functionals and with spin–orbit coupling, in PySCF, 3 runs (4 to 15 atoms): 29 to 546 s each on 4 vCPUs (AMD EPYC).", "CCSD(T) in a quadruple-zeta basis, in PySCF, 9 runs (13 to 15 atoms): 74 to 860 s each on 8 vCPUs (AMD EPYC)."]}